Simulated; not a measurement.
{"material": "amorphous In₀.₇B₀.₃O₁.₀₉N₀.₂₇ on 4H-SiC", "family": "amorphous insulators on GaN and silicon carbide", "design": {"channel": "4H-SiC", "host": "In", "guest": "B", "share": 0.3, "nitrogen": 0.2}, "what": "one cell of amorphous In₀.₇B₀.₃O₁.₀₉N₀.₂₇", "formula": "In37B16N15O57", "method": "Quenched from the melt with the learned potential PET-MAD, which also gave the vibrations, and relaxed with its cell in r²SCAN (our DFT code). The gap with vibrations is from one snapshot, so its difference from the gap at rest is noisy. A gap is at Γ. It passes over one filled level for every 20 anions, and up to as many empty ones that are spread over fewer than ten atoms. The optical permittivity is from r²SCAN in VASP.", "check_against_measurements": {"summary": "Barriers for holes were compared with 18 photoemission values from three groups, mostly of simple oxides on GaN. A change of insulator within one group's values was 0.63 eV off, against 1.03 eV for predicting no change, but among the metal oxides alone it was hardly better than predicting no change. Barriers for electrons failed the same check (1.6 eV off, no better than no change), and oxynitrides, the interface's own dipole and the other properties are unchecked.", "properties": {"barrier for holes": {"bar": "missed, with an error in a change of 0.63 eV, where 0.5 was allowed and predicting no change gives 1.03", "least_change_taken_as_resolved": "0.65 eV"}}, "failed": {"barrier for electrons": "an error in a change of 1.63 eV, against a bar of 0.50 and 1.60 for predicting no change"}}, "caveats": ["By our own rule, a cell is partly crystallised if its cations' strongest Bragg peak is over half a perfect crystal's. Glassy ones have 0.15 to 0.4 of it, and some lie between.", "The hybrid's gaps of these glasses can miss those of real films by about 2 eV either way. Silica's is 9.9 eV against a measured 8.9 (Afanas'ev and Stesmans, 2000), and MgO's barriers on GaN are 2.3 eV for holes and 0.1 for electrons, against a measured 1.2 and 2.8 (Supardan and colleagues, 2019)."], "caution": "Some of these results are doubtful; see the notes after them.", "quench_ps": 13.8, "partly_crystallised": false, "density_g_cm3": 5.529, "optical_permittivity_zz": 4.19, "gap_ev": {"r2scan": 1.543, "hse06": 2.418, "dielectric_dependent_pbe0": 3.047, "dielectric_dependent_pbe0_with_vibrations": 2.953}, "cations": {"B": {"anions_around": 3.0, "median_bond_angstrom": 1.39}, "In": {"anions_around": 5.108, "median_bond_angstrom": 2.167}}, "largest_force_left_ev_angstrom": 0.023, "structure_from_learned_potential": {"lattice_angstrom": [[11.876, 0.0, 0.0], [0.0, 11.876, 0.0], [0.0, 0.0, 11.876]], "sites_fractional": [["In", 0.5459, 0.6623, 0.2878], ["N", 0.0465, 0.1204, 0.6906], ["O", 0.4215, 0.2007, 0.5122], ["O", 0.3473, 0.4683, 0.0732], ["In", 0.9597, 0.0166, 0.0604], ["B", 0.5456, 0.2518, 0.8632], ["O", 0.9208, 0.5333, 0.0968], ["In", 0.7233, 0.3687, 0.8833], ["In", 0.0316, 0.6982, 0.7727], ["In", 0.9608, 0.9648, 0.721], ["In", 0.7564, 0.6438, 0.4725], ["O", 0.3882, 0.701, 0.3653], ["O", 0.5759, 0.565, 0.1462], ["O", 0.1671, 0.4673, 0.9116], ["In", 0.2282, 0.3632, 0.4812], ["In", 0.7389, 0.5716, 0.0909], ["In", 0.7868, 0.8602, 0.9265], ["O", 0.4863, 0.2758, 0.2742], ["B", 0.3836, 0.0952, 0.5191], ["In", 0.1352, 0.8852, 0.9062], ["N", 0.4144, 0.6416, 0.9], ["In", 0.5006, 0.5063, 0.9984], ["O", 0.231, 0.6981, 0.1459], ["O", 0.7031, 0.4769, 0.5084], ["O", 0.8986, 0.3733, 0.8741], ["O", 0.1663, 0.6139, 0.6901], ["O", 0.6052, 0.9796, 0.5825], ["In", 0.4912, 0.8035, 0.9182], ["O", 0.5267, 0.6177, 0.7242], ["O", 0.7809, 0.1706, 0.7281], ["In", 0.2375, 0.636, 0.3092], ["O", 0.8618, 0.1774, 0.4661], ["O", 0.1273, 0.3013, 0.0243], ["In", 0.2191, 0.159, 0.7226], ["O", 0.115, 0.4593, 0.5821], ["O", 0.2914, 0.9139, 0.8107], ["O", 0.7944, 0.7333, 0.0519], ["O", 0.8368, 0.9681, 0.6036], ["O", 0.7417, 0.3909, 0.273], ["B", 0.123, 0.5728, 0.5905], ["In", 0.9419, 0.3432, 0.0471], ["O", 0.6534, 0.7896, 0.8304], ["N", 0.7116, 0.2101, 0.1767], ["In", 0.2553, 0.6074, 0.9952], ["In", 0.801, 0.1348, 0.3042], ["In", 0.7238, 0.1143, 0.5595], ["In", 0.9007, 0.4965, 0.2745], ["B", 0.7155, 0.1169, 0.8092], ["B", 0.4052, 0.4715, 0.4097], ["In", 0.4647, 0.6344, 0.5515], ["O", 0.3893, 0.4802, 0.7716], ["O", 0.1227, 0.7924, 0.3375], ["In", 0.7156, 0.621, 0.7743], ["O", 0.71, 0.4442, 0.7109], ["O", 0.6444, 0.1511, 0.3984], ["O", 0.4048, 0.1336, 0.077], ["B", 0.3402, 0.9993, 0.876], ["O", 0.9146, 0.5636, 0.4451], ["N", 0.0375, 0.9675, 0.4113], ["In", 0.9532, 0.2195, 0.8094], ["B", 0.4414, 0.5817, 0.794], ["O", 0.2366, 0.2238, 0.2065], ["N", 0.1421, 0.9897, 0.0504], ["O", 0.0996, 0.8483, 0.6966], ["O", 0.2301, 0.9124, 0.4542], ["B", 0.307, 0.9586, 0.3731], ["B", 0.733, 0.3259, 0.1742], ["O", 0.3155, 0.0553, 0.6078], ["B", 0.1231, 0.8866, 0.4028], ["In", 0.5152, 0.8743, 0.4711], ["N", 0.3952, 0.4692, 0.532], ["N", 0.9529, 0.9158, 0.8888], ["O", 0.2873, 0.9531, 0.2637], ["O", 0.2721, 0.3058, 0.6476], ["In", 0.4535, 0.3319, 0.6381], ["O", 0.8454, 0.9416, 0.3308], ["In", 0.6113, 0.3389, 0.3884], ["O", 0.7549, 0.3835, 0.074], ["In", 0.9709, 0.689, 0.026], ["B", 0.0231, 0.5956, 0.4255], ["N", 0.1203, 0.7088, 0.9297], ["In", 0.3498, 0.3579, 0.2062], ["In", 0.2636, 0.8811, 0.634], ["O", 0.4069, 0.7971, 0.5976], ["O", 0.714, 0.0031, 0.8214], ["In", 0.0781, 0.2146, 0.2708], ["O", 0.9684, 0.3408, 0.2211], ["B", 0.6863, 0.4132, 0.6018], ["B", 0.1448, 0.3546, 0.9254], ["O", 0.9216, 0.1729, 0.9796], ["B", 0.4528, 0.0324, 0.0524], ["N", 0.4077, 0.0151, 0.4199], ["B", 0.9537, 0.9869, 0.3253], ["O", 0.7746, 0.714, 0.6357], ["O", 0.6715, 0.5371, 0.9251], ["O", 0.0872, 0.6463, 0.5101], ["O", 0.1322, 0.297, 0.8242], ["In", 0.2321, 0.1413, 0.0504], ["O", 0.5397, 0.3476, 0.9294], ["O", 0.7807, 0.6466, 0.277], ["In", 0.7046, 0.8735, 0.6749], ["O", 0.0689, 0.5669, 0.3253], ["O", 0.6297, 0.311, 0.5765], ["O", 0.7831, 0.9656, 0.0727], ["N", 0.2987, 0.4584, 0.3458], ["In", 0.6767, 0.1051, 0.046], ["O", 0.5583, 0.7988, 0.0778], ["O", 0.124, 0.2317, 0.4381], ["N", 0.5958, 0.7155, 0.4558], ["B", 0.5722, 0.8816, 0.1538], ["O", 0.2864, 0.1033, 0.874], ["O", 0.6202, 0.8492, 0.2557], ["In", 0.8031, 0.8199, 0.2106], ["O", 0.8815, 0.6639, 0.8471], ["In", 0.2192, 0.4463, 0.7416], ["O", 0.5075, 0.4864, 0.3576], ["N", 0.6543, 0.1893, 0.8883], ["In", 0.1601, 0.8594, 0.1742], ["O", 0.482, 0.2272, 0.774], ["In", 0.0167, 0.1144, 0.5151], ["In", 0.5013, 0.1049, 0.2841], ["N", 0.5404, 0.0005, 0.1353], ["O", 0.9791, 0.8286, 0.1415], ["N", 0.4266, 0.9679, 0.9521], ["N", 0.9669, 0.0779, 0.2415]]}, "structure_after_r2scan": {"lattice_angstrom": [[11.869, -0.102, 0.418], [-0.102, 11.55, 0.069], [0.418, 0.069, 12.16]], "sites_fractional": [["In", 0.533, 0.6697, 0.2785], ["N", 0.0502, 0.1258, 0.6928], ["O", 0.4347, 0.2182, 0.5072], ["O", 0.3516, 0.4712, 0.0851], ["In", 0.9672, 0.006, 0.0659], ["B", 0.5528, 0.2571, 0.8537], ["O", 0.9313, 0.5122, 0.1083], ["In", 0.7271, 0.3763, 0.8754], ["In", 0.0329, 0.7066, 0.7937], ["In", 0.9747, 0.9632, 0.743], ["In", 0.7512, 0.6674, 0.4512], ["O", 0.3688, 0.716, 0.296], ["O", 0.5811, 0.5704, 0.1418], ["O", 0.1746, 0.4605, 0.9213], ["In", 0.2082, 0.3503, 0.4929], ["In", 0.748, 0.567, 0.0861], ["In", 0.7942, 0.8355, 0.9279], ["O", 0.4741, 0.2723, 0.2687], ["B", 0.3931, 0.1083, 0.5106], ["In", 0.1518, 0.8828, 0.919], ["N", 0.4199, 0.6401, 0.9056], ["In", 0.5092, 0.5107, 0.0021], ["O", 0.183, 0.6771, 0.1479], ["O", 0.6587, 0.5237, 0.533], ["O", 0.9015, 0.376, 0.8813], ["O", 0.1348, 0.6001, 0.6921], ["O", 0.6209, 0.9944, 0.5856], ["In", 0.5016, 0.8078, 0.9033], ["O", 0.529, 0.6162, 0.7283], ["O", 0.7828, 0.1847, 0.7148], ["In", 0.2209, 0.6259, 0.3117], ["O", 0.8591, 0.184, 0.4637], ["O", 0.1149, 0.2897, 0.0291], ["In", 0.2203, 0.1523, 0.7287], ["O", 0.0897, 0.4348, 0.599], ["O", 0.2966, 0.9275, 0.8061], ["O", 0.8346, 0.7183, 0.0532], ["O", 0.8775, 0.9709, 0.6122], ["O", 0.7186, 0.3816, 0.2722], ["B", 0.0887, 0.552, 0.6014], ["In", 0.9335, 0.331, 0.0553], ["O", 0.66, 0.8, 0.8142], ["N", 0.695, 0.1964, 0.175], ["In", 0.26, 0.5992, 0.0002], ["In", 0.8064, 0.1603, 0.3012], ["In", 0.7084, 0.1531, 0.5576], ["In", 0.8857, 0.4775, 0.2815], ["B", 0.7267, 0.1246, 0.8018], ["B", 0.3926, 0.4801, 0.4242], ["In", 0.4924, 0.6337, 0.5598], ["O", 0.3792, 0.4827, 0.7752], ["O", 0.1287, 0.7862, 0.351], ["In", 0.7134, 0.6295, 0.7544], ["O", 0.7177, 0.4481, 0.7042], ["O", 0.6433, 0.1559, 0.3947], ["O", 0.4149, 0.1352, 0.0712], ["B", 0.3482, 0.009, 0.8722], ["O", 0.8853, 0.5393, 0.449], ["N", 0.0377, 0.9667, 0.4081], ["In", 0.9553, 0.2246, 0.8095], ["B", 0.4399, 0.5802, 0.8], ["O", 0.2257, 0.231, 0.2062], ["N", 0.1531, 0.9888, 0.0604], ["O", 0.1113, 0.8485, 0.6986], ["O", 0.23, 0.9203, 0.457], ["B", 0.3112, 0.9686, 0.3754], ["B", 0.7124, 0.3184, 0.174], ["O", 0.3263, 0.0647, 0.6023], ["B", 0.1246, 0.8867, 0.41], ["In", 0.5266, 0.8953, 0.4774], ["N", 0.3872, 0.4858, 0.5427], ["N", 0.9719, 0.9066, 0.9036], ["O", 0.2907, 0.9692, 0.2693], ["O", 0.2691, 0.3061, 0.6501], ["In", 0.4464, 0.3453, 0.6429], ["O", 0.8496, 0.8969, 0.3494], ["In", 0.5778, 0.3299, 0.3899], ["O", 0.7451, 0.378, 0.0755], ["In", 0.0115, 0.6764, 0.0725], ["B", 0.9972, 0.57, 0.4365], ["N", 0.1295, 0.7004, 0.9327], ["In", 0.3417, 0.3652, 0.2222], ["In", 0.2714, 0.8845, 0.6315], ["O", 0.4157, 0.8009, 0.5952], ["O", 0.748, 0.0112, 0.8238], ["In", 0.0716, 0.1908, 0.2819], ["O", 0.9395, 0.3072, 0.2338], ["B", 0.6775, 0.4345, 0.6014], ["B", 0.1423, 0.3473, 0.9332], ["O", 0.9037, 0.1636, 0.983], ["B", 0.4628, 0.0333, 0.0392], ["N", 0.415, 0.0263, 0.4139], ["B", 0.9451, 0.965, 0.3343], ["O", 0.7541, 0.7291, 0.6094], ["O", 0.6822, 0.5462, 0.9213], ["O", 0.051, 0.6216, 0.5218], ["O", 0.1309, 0.293, 0.8333], ["In", 0.2437, 0.1457, 0.0559], ["O", 0.5377, 0.3551, 0.9166], ["O", 0.7863, 0.6384, 0.2735], ["In", 0.7275, 0.8931, 0.6708], ["O", 0.0528, 0.546, 0.3383], ["O", 0.6342, 0.3271, 0.5652], ["O", 0.7926, 0.9526, 0.0711], ["N", 0.2875, 0.4575, 0.3681], ["In", 0.7075, 0.1047, 0.0296], ["O", 0.6088, 0.8084, 0.0313], ["O", 0.114, 0.2165, 0.4415], ["N", 0.5859, 0.7316, 0.4329], ["B", 0.5943, 0.8787, 0.1207], ["O", 0.2978, 0.1171, 0.8754], ["O", 0.6254, 0.8378, 0.2212], ["In", 0.8078, 0.8159, 0.2058], ["O", 0.8639, 0.6997, 0.811], ["In", 0.2106, 0.4479, 0.7453], ["O", 0.494, 0.4892, 0.3606], ["N", 0.6579, 0.1924, 0.8819], ["In", 0.1695, 0.8644, 0.191], ["O", 0.5021, 0.2337, 0.7607], ["In", 0.9944, 0.0989, 0.5277], ["In", 0.5189, 0.1028, 0.2564], ["N", 0.5477, 0.9944, 0.1129], ["O", 0.9917, 0.8306, 0.1595], ["N", 0.4316, 0.9707, 0.9421], ["N", 0.9509, 0.0593, 0.2476]]}, "notes_on_the_results": {"known_limit": "Against 12 measured cases on GaN and SiC, ten of this method's conduction edges were within about 0.8 eV, as often high as low. MgO's was about 3 eV too low, and that of an oxide of Al and Ti 1.5 eV too high. So a change in the barrier for electrons between insulators was no better than predicting none. "}, "run_times": ["r²SCAN and HSE06 on the channel's crystal in our DFT code (8 atoms): 8 s on 16 vCPUs (Intel Xeon).", "melt, quench and vibrations of the glass with PET-MAD, 6 runs (125 atoms): 2,377 to 2,648 s each on 4 vCPUs (AMD EPYC).", "r²SCAN relaxation of the glass in our DFT code, 6 runs (125 atoms): 367 to 990 s each on 16 vCPUs (AMD EPYC, Intel Xeon).", "levels of the glass in our DFT code, once with HSE06 and twice with dielectric-dependent PBE0, 5 runs (125 atoms): 336 to 1,055 s each on 16 vCPUs (AMD EPYC, Intel Xeon).", "melt and quench of the insulator on the channel with PET-MAD, 10 runs (297 atoms): 1,058 to 1,711 s each on 16 vCPUs (AMD EPYC, Intel Xeon).", "r²SCAN relaxation of the stack in our DFT code, 10 runs (393 atoms): 274 to 633 s each on 16 vCPUs (AMD EPYC, Intel Xeon)."]}